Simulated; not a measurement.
{"formula": "Ba2GaSn3", "space_group": "Cm", "property": "optical response and colour of a metal", "method": {"name": "r²SCAN", "program": "dft", "known_error": "In our tests on 21 metals, its reflectance near 633 nm missed the measured one by 4 percentage points in the median, but by 19 to 28 in copper, TiN and AuAl₂, and in an earlier test by 38 in VN."}, "notes": ["The spectrum is that of independent particles, without local fields or spin–orbit coupling. The free electrons' damping isn't calculated, but taken as 0.1 eV. The transitions between bands are smeared by 0.1 eV, and their lifetimes, which would smooth peaks and dips, are left out.", "A reflectance is a flat surface's at normal incidence, and the colour is that of its mirror reflection in daylight. They and ε are means over polarisations. The film is free-standing and has that mean ε, and the sunlight is AM1.5G. The sphere is far smaller than the wavelength, and a value for a range is a mean over photon energy.", "The lowest plasmon is taken as the first energy at which ε₁ rises through zero with an ε₂ under 2, or under 5 if that zero is sharp. The strongest peak of energy loss can lie far higher. Over 8 eV ε₁ often grazes zero, so the plasmon can be many eV wide, and another zero could have counted. Its energy hasn't been tested against measurement."], "values": {"unscreened_plasma_energy_of_free_electrons_eV": 2.91, "least_unscreened_plasma_energy_over_polarisations_eV": 2.64, "polarisation_of_plasmon_and_onset": "in the direction in which the crystal conducts best", "lowest_plasmon_eV": 10.55, "interband_onset_eV": null, "reflectance_percent": {"450 nm": 47, "550 nm": 45, "633 nm": 43, "650 nm": 44}, "permittivity_at_633_nm": {"ε1": 9.3, "ε2": 16}, "interband_ε2": {"0.5 eV": 16, "0.75 eV": 9.3, "1 eV": 8.9, "1.25 eV": 9.9, "1.5 eV": 12, "2 eV": 15, "3 eV": 16, "5 eV": 7.1}, "colour_CIELAB": {"L*": 73, "a*": -1, "b*": -3, "C*": 3}, "sunlight_absorbed_by_an_opaque_piece_percent": 57, "daylight_through_a_10_nm_film_percent": 26, "width_of_hyperbolic_range_eV": 0.0, "absorption_of_a_small_sphere_in_water_um2_per_um3": {"400 to 700 nm": 11, "700 to 1350 nm": 4.8}, "mean_interband_ε2_from_800_to_2500_nm": 10}, "structure": {"cell": {"a": 13.53, "b": 4.649, "c": 8.065, "beta": 126.5}, "sites": [["Ba", "2a", 0, 0, 0], ["Ba", "2a", 0.4919, 0, 0.4991], ["Ga", "2a", 0.192, 0, 0.8651], ["Sn", "2a", 0.2842, 0, 0.6391], ["Sn", "2a", 0.7014, 0, 0.3718], ["Sn", "2a", 0.776, 0, 0.0972]], "relaxed_in": "r²SCAN", "starting_structure": "a calculated one from the Alexandria database"}, "ground_state": {"method": "r²SCAN", "program": "dft", "energy_above_hull_meV_per_atom": 18, "magnetic_order": "none"}, "notes_on_the_results": {"notes": ["The free electrons' plasma energy is 2.91 eV (3.1 along b, 3.0 at 57° from a and 2.6 at 20° from c). The plasmon is given for light polarised in the direction in which the crystal conducts best. That polarisation's ε₁ first rises through zero at 0.66 eV, but with an ε₂ of 13 that is too damped to count as a plasmon. The lowest zero that is sharp, or has little loss, is the plasmon at 10.55 eV.", "Up to 8 eV, the mean ε₂ of the transitions between bands has local peaks of 17 at 0.5 eV and 18 at 2.4 eV. For light polarised in the direction in which the crystal conducts best, the ε₂ of the transitions between bands is already over 1 at 0.3 eV, the lowest energy that is looked at, so no onset is given. A clear window, in which it stays under 1 just above the plasmon, is looked for only where the plasmon lies under 5 eV.", "At 633 nm, by axis, ε is 8.4 + 10i at 51° from a, 8.8 + 17i at 15° from c and 11 + 19i along b. Depending on the polarisation, the reflectance runs from 35 to 48%, a contrast of 13 points.", "Between 0.5 and 5 eV, a small sphere of it in water absorbs with its most prominent peak at 0.79 eV, where its cross-section for each volume is 7.4 μm² per μm³ and ε is −2.6 + 6.1i for the polarisation that absorbs most. By 5 eV that cross-section has risen further, to 80. The sphere's plasmon needs ε₁ near −3.5 and a small ε₂.", "From 2.93 eV to 4.71 eV, ε₁ is negative for one polarisation and positive for another, and that is the widest of several such stretches. But to count as hyperbolic it has to be larger in size than ε₂ in both, and no such range is 0.05 eV wide. Within that stretch it comes nearest at 3.70 eV, where ε is −6.7 + 13i along c and 5.7 + 11i perpendicular to the bc plane."]}, "run_times": {"this_property": ["r²SCAN single point with independent-particle optics (6 atoms, 288 k-points, 144-point k-mesh for the optics, 103 bands, k·p interpolation between the k-points): 66 s on 4 vCPUs (AMD EPYC)."]}}